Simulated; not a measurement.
{"formula": "Sr2AlSn", "space_group": "P2_1/m", "property": "relaxed structure and formation energy", "method": {"name": "r²SCAN", "program": "dft", "known_error": "On alloys and other crystals with few anions or none in our tests, it missed measured formation enthalpies by 0.05 eV per atom and volumes by 1.5% on average. Its competing phases and elements may have used any of our builds. Put on one zero, their energies agreed within 0.13 meV per atom in nine of ten, but about one magnetic run in fifty ended in another state."}, "notes": ["A learned potential took the relaxation's first steps, and DFT finished it. No distortion of lower symmetry was looked for, except any that an order of spins or orbitals brings, so the crystal may be unstable against one.", "The values with spin–orbit coupling rest on a further run, with no atom moved. All the others leave it out.", "The hull is built from a list of measured and predicted phases of these elements, in the same method. Most of those were relaxed by a learned potential and then loosely by DFT, which in a few left the potential's cell as it was.", "The states at the Fermi level are averaged over about 0.1 eV.", "A label such as Sr1 counts that element's sites, in the structure's order.", "The formation energy is relative to fcc Sr (ferromagnetic in r²SCAN, unlike the real metal; the moments lower that metal by about 8 meV per Sr atom), fcc Al and grey Sn.", "Our list of phases has no other structure of this formula, so none was compared.", "r²SCAN puts grey tin, the reference for Sn, about 0.1 eV per atom too far below white tin, the metal (against the real difference in Mehl et al., arXiv:2010.07168). So a metal's formation energy can be about 0.1 eV too high for each Sn atom, as our fit to measured intermetallics also finds, with a wide scatter. That changes its energy above the hull only where elemental Sn is a competing phase."], "values": {"formation_energy_eV_per_atom": -0.551, "energy_above_hull_meV_per_atom": 60, "cohesive_energy_eV_per_atom": 3.16, "band_gap_eV": 0.0, "states_at_fermi_level_per_eV_per_atom": 0.48, "unenhanced_sommerfeld_coefficient_mJ_per_K2_per_mol_of_atoms": 1.12, "density_g_per_cm3": 3.9, "volume_Å3_per_atom": 34.15, "magnetic_order": "none", "formation_energy_with_spin_orbit_eV_per_atom": -0.552, "band_gap_with_spin_orbit_eV": 0.0, "states_at_fermi_level_with_spin_orbit_per_eV_per_atom": 0.48, "dimensions_of_bonding": 3, "is_polar": false, "nearest_neighbours_Å": {"Al–Sn": 2.8, "Sr–Al": 3.46}, "neighbours": {"Sr1": "3 Al (2 at 3.46 and 1 at 3.55 Å), 4 Sn (2 at 3.47, 1 at 3.54 and 1 at 3.56 Å) and 6 Sr (2 at 4.11, 2 at 4.29 and 2 at 4.30 Å)", "Sr2": "4 Al (2 at 3.46, 1 at 3.55 and 1 at 3.56 Å), 3 Sn (2 at 3.48 and 1 at 3.54 Å) and 6 Sr (2 at 4.11, 2 at 4.28 and 2 at 4.29 Å)", "Al": "2 Sn at 2.80 Å (108° apart) and 7 Sr (4 at 3.46, 2 at 3.55 and 1 at 3.56 Å)", "Sn": "2 Al at 2.80 Å (108° apart) and 7 Sr at 3.47 to 3.56 Å"}, "lowest_mixture_of_other_formulas": [{"formula": "Sr2Sn", "space_group": "Pnma", "share_of_atoms": 0.5, "formation_energy_eV_per_atom": -0.753, "structure_is_from": "the Materials Project"}, {"formula": "Sr3Al2Sn2", "space_group": "Immm", "share_of_atoms": 0.292, "formation_energy_eV_per_atom": -0.617, "structure_is_from": "the Materials Project"}, {"formula": "SrAl4", "space_group": "I4/mmm", "share_of_atoms": 0.208, "formation_energy_eV_per_atom": -0.26, "structure_is_from": "the Materials Project"}], "energy_above_that_mixture_meV_per_atom": 60}, "structure": {"cell": {"a": 6.586, "b": 4.527, "c": 9.6, "beta": 107.37}, "sites": [["Sr", "2e", 0.2095, 0.25, 0.4288], ["Sr", "2e", 0.7119, 0.25, 0.9308], ["Al", "2e", 0.1486, 0.25, 0.7838], ["Sn", "2e", 0.6484, 0.25, 0.2843]], "relaxed_in": "r²SCAN", "before_relaxation": {"source": "a calculated one from the Alexandria database", "space_group": "P2_1/m", "cell": {"a": 6.591, "b": 4.54, "c": 9.592, "beta": 107.52}, "sites": [["Sr", "2e", 0.2089, 0.25, 0.4281], ["Sr", "2e", 0.7135, 0.25, 0.931], ["Al", "2e", 0.1471, 0.25, 0.7845], ["Sn", "2e", 0.647, 0.25, 0.2842]]}}, "notes_on_the_results": {"notes": ["No lower state came from starting with parallel or opposed spins. The first, coarse run had moments, which died in the relaxation."]}, "run_times": {"relaxation_and_ground_state": ["The learned potential PET-MAD, first guess at the structure, which DFT may not use (8 atoms): 13 s on 4 vCPUs (Intel Xeon).", "r²SCAN single point, 7 runs (8 atoms): from 8 s (120 k-points, light settings) to 38 s (120 k-points, spin-polarised, light settings) on 4 vCPUs (AMD EPYC), summing to 1.9 min.", "r²SCAN single point, 5 runs: from 9 s (8 atoms, 336 k-points) to 16 s (16 atoms, 60 k-points, spin-polarised, light settings) on 16 vCPUs (AMD EPYC), summing to 68 s.", "r²SCAN relaxation, 2 runs (8 atoms, 140 k-points, spin-polarised, 5 steps): 21 s each on 16 vCPUs.", "r²SCAN single point with band energies (8 atoms, 168 k-points, bands at 234 k-points): 11 s on 16 vCPUs (AMD EPYC).", "r²SCAN single point with density of states (8 atoms, 80 k-points, 640-point k-mesh for the density of states): 9 s on 16 vCPUs (AMD EPYC).", "r²SCAN+SOC single point with density of states (8 atoms, 80 k-points, 640-point k-mesh for the density of states): 19 s on 16 vCPUs (AMD EPYC).", "Together these used 48 vCPU-minutes."]}}